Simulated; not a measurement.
{"formula": "Sc3GaO6", "space_group": "R-3", "property": "point defect", "of": {"defect": "Zr on Sc's site"}, "method": {"name": "DD-RSH-CAM supercell at one k-point, with the atoms held where r²SCAN left them after a search in PBEsol, and corrected for its size", "program": "VASP 6.6.1, with our DFT code for the band gap and the permittivities, and pydefect 0.10.1 for the correction", "known_error": "Seventeen donors' levels were 0.19 eV from measured ones on average, but the six deeper than 0.1 eV were 0.4 off and the worst 1.7."}, "notes": ["Charges from +1 to −1 were calculated, in a supercell of 80 atoms whose images lie 10.2 Å apart. There, at one mean-value k-point, away from Γ, VASP relaxed eight defect structures with PBEsol, and then, with r²SCAN, the best at each charge that the defect held. A relaxation stops, often at its first step in the second functional, once it is predicted to gain under 4 meV more in the first or 8 meV in the second, and that gain is counted. One that runs out of steps may have up to 50 meV left. The size correction (after Kumagai and Oba) uses a static permittivity of 12.9 to 14.4 by axis.", "VASP then ran DD-RSH-CAM on four of the defect's structures and on the perfect cell, with the atoms held. Those are the states that were stable in r²SCAN or might become so, and the hybrid hasn't tested any other charge. The valence-band top is the perfect cell's highest level, moved by r²SCAN's step from its k-point to the true top, and the gap of 7.8 eV is DD-RSH-CAM's by our DFT code. DD-RSH-CAM's share of exact exchange falls from 100% at short range to 24% at long range, which is the inverse of the crystal's electronic permittivity, and is half way between at 0.3 Å.", "Only the nearest neighbours are listed, so longer bonds may be left out.", "In our tests on nine oxides of Zn, Cd or main-group metals, DD-RSH-CAM's gap was always wider than the measured one, by 0.7 eV on average. So this gap may be too wide, and levels may lie nearer one edge or both than is given.", "The remaining notes are on the crystal's structure and ground state.", "The gap in r²SCAN is typically 20 to 30% too narrow, by our tests."], "caution": "Some of these results are doubtful; see the notes after them.", "structure": {"cell": {"a": 8.773, "c": 10.228}, "sites": [["Sc", "18f", 0.0421, 0.2673, 0.2057], ["Ga", "3a", 0, 0, 0], ["Ga", "3b", 0, 0, 0.5], ["O", "18f", 0.0253, 0.2077, 0.4006], ["O", "18f", 0.0272, 0.1867, 0.8791]], "relaxed_in": "r²SCAN", "starting_structure": "a calculated one from the Alexandria database"}, "values": {"host_band_gap_eV": 7.82, "stable_charges": [1, 0], "further_charges_may_be_stable": true, "transition_levels": [{"charges": "+1/0", "above_valence_band_eV": 6.65, "below_conduction_band_eV": 1.17}]}, "ground_state": {"method": "r²SCAN", "program": "our DFT code", "energy_above_hull_meV_per_atom": 11, "magnetic_order": "none"}, "notes_on_the_results": {"notes": ["As the Fermi level rises through the gap, the defect's charge goes from +1 to 0. (+1/0) lies 6.65 eV above the valence-band top and 1.17 eV below the conduction-band bottom. No negative state was found to be stable in the gap (but no starting structure put a second electron into the first one's distortion).", "Counting from the valence-band top, the study from r²SCAN's energies, in HSE06's gap of 6.3 eV, has (+1/0) at 5.43 eV. That puts (+1/0) 0.83 eV below HSE06's conduction-band bottom. That study's energy at a charge of 0 isn't plain r²SCAN's, whose self-interaction tends to spread a carrier. The trapped electron's energy is taken from its orbital, as calculated in the same structure without that carrier.", "At a charge of +1, it has 6 O at 2.04 to 2.16 Å, where Sc had 6 O at 2.05 to 2.18 Å. At a charge of 0, with one unpaired electron and 77% of the atoms' spin on one Zr, it has 6 O at 2.10 to 2.23 Å, where Sc had 6 O at 2.05 to 2.18 Å.", "At a charge of −1, DD-RSH-CAM leaves a force of 0.8 eV/Å, net of any in the perfect cell, on an atom of a localised state that misses being stable by 0.06 eV, so that state might gain up to some tenths of an eV by relaxing. With self-interaction taken out, the study in r²SCAN traps an electron 0.83 eV from the conduction-band bottom, at a charge of 0. Methods can differ by half an eV or more on such a carrier, even on one structure.", "Where Zr has a partly filled d or f shell, its levels are less sure, since its structures and spins are r²SCAN's, and a hybrid too can misplace such a shell. At a charge of −1 the extra electrons spread widely from each of the search's usual starting structures that settled in PBEsol, whose conduction band lies too low. A DX centre isn't ruled out.", "The remaining notes are on the crystal's structure and ground state.", "Learned potentials relaxed some other structures of this formula and put them higher, and DFT didn't calculate them, so one may still be lower."]}, "run_times": {"this_property": ["Our DFT code, r²SCAN DFPT permittivity and Born charges with their ground state (20 atoms, 54 k-points, further k-points of its own for the field's response): 3 s on one H100 GPU.", "Our DFT code, RPA@r²SCAN dielectric matrix at one q-point with its ground state (20 atoms, 4 k-points, 948 empty bands, 150 eV screening cutoff): 20 s on 16 vCPUs (AMD EPYC).", "Our DFT code, DD-RSH-CAM single point (20 atoms, 3×3×3 k-mesh): 47 s on 16 vCPUs (AMD EPYC).", "Our DFT code, DD-RSH-CAM's screened stand-in single point with band energies (20 atoms, 3×3×3 k-mesh, bands at 4 k-points): 1.7 min on 16 vCPUs (AMD EPYC).", "Our DFT code, r²SCAN single point (20 atoms, 54 k-points): 9 s on 4 vCPUs (Intel Xeon Platinum 8259CL).", "Our DFT code, HSE06 single point with band energies (20 atoms, 3×3×3 k-mesh, bands at 4 k-points): 95 s on 16 vCPUs (Intel Xeon).", "Our DFT code, r²SCAN single point with band energies (20 atoms, 81 k-points, bands at 4 k-points): 8 s on 4 vCPUs (Intel Xeon 6975P-C).", "Our DFT code, r²SCAN DFPT Γ-point phonons, permittivity and Born charges with their ground state (20 atoms, 54 k-points, further k-points of its own for the field's response): 75 s on 4 vCPUs (AMD EPYC 9R45).", "pydefect, finite-size charge corrections, 16 runs: 2 to 3 s each on 4 vCPUs, summing to 38 s.", "Its runs, timed or not, include those on the perfect crystal, and the semilocal search for the defect's structures."]}}